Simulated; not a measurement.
{"formula": "C10H26Co3N4O20P4", "space_group": "P-1", "property": "electric field gradients and quadrupole couplings", "method": {"name": "r²SCAN+U+rVV10 (U = 2.3 eV on Co)", "program": "dft", "known_error": "In our tests on 74 crystals, none a known magnet or with a U, 83 quadrupole couplings lay typically 10% from the measured ones, but small ones can be far off, and in four salts with nearly degenerate d orbitals Fe's Mössbauer splittings were mostly 1.6 to 3 times too large."}, "notes": ["The gradients are for atoms at rest. Vzz is the tensor's principal value of largest size. A coupling is the size of eQVzz/h, for the isotope's tabulated quadrupole moment Q (Stone, IAEA, INDC(NDS)-0833, 2021). A site's number counts its element's sites in the structure's order.", "The gradients are those of the magnetic state, whose order, uneven filling of the orbitals or slight distortion can give a site a gradient or an asymmetry that the structure's symmetry forbids. Where it makes a site's atoms differ, the largest is given. An NQR line leaves out the hyperfine field of that order, which would split it.", "Our tests had no ²H, and no ¹⁴N in a molecule. Where water or a CH₃, NH₃ or NH₄ group turns, a measured coupling is an average, and can be far smaller.", "The remaining notes are on the crystal's structure and ground state.", "In our tests on oxides, the gap in r²SCAN with a U missed measured ones by 0.5 eV on average, and was about as often too wide as too narrow.", "r²SCAN+U+rVV10 can choose the wrong magnetic order, or give one to a crystal that really has none."], "caution": "Some of these results are doubtful; see the notes after them.", "values": {"sites": {"N1": {"Vzz_1e21_V_per_m2": -4.87, "asymmetry": 0.17, "isotope": "14N", "quadrupole_coupling_size_MHz": 2.4, "highest_NQR_line_MHz": 1.9}, "N2": {"Vzz_1e21_V_per_m2": -5.51, "asymmetry": 0.4, "isotope": "14N", "quadrupole_coupling_size_MHz": 2.72, "highest_NQR_line_MHz": 2.32}, "H1": {"Vzz_1e21_V_per_m2": 2.88, "asymmetry": 0.09, "isotope": "2H", "quadrupole_coupling_size_MHz": 0.199, "highest_NQR_line_MHz": 0.153}, "H2": {"Vzz_1e21_V_per_m2": 2.6, "asymmetry": 0.06, "isotope": "2H", "quadrupole_coupling_size_MHz": 0.18, "highest_NQR_line_MHz": 0.137}, "H3": {"Vzz_1e21_V_per_m2": 4.45, "asymmetry": 0.1, "isotope": "2H", "quadrupole_coupling_size_MHz": 0.307, "highest_NQR_line_MHz": 0.238}, "H4": {"Vzz_1e21_V_per_m2": 3.32, "asymmetry": 0.09, "isotope": "2H", "quadrupole_coupling_size_MHz": 0.23, "highest_NQR_line_MHz": 0.177}, "H5": {"Vzz_1e21_V_per_m2": 2.62, "asymmetry": 0.09, "isotope": "2H", "quadrupole_coupling_size_MHz": 0.181, "highest_NQR_line_MHz": 0.14}, "H6": {"Vzz_1e21_V_per_m2": 3.3, "asymmetry": 0.13, "isotope": "2H", "quadrupole_coupling_size_MHz": 0.228, "highest_NQR_line_MHz": 0.178}, "H7": {"Vzz_1e21_V_per_m2": 3.0, "asymmetry": 0.12, "isotope": "2H", "quadrupole_coupling_size_MHz": 0.207, "highest_NQR_line_MHz": 0.162}, "H8": {"Vzz_1e21_V_per_m2": 2.84, "asymmetry": 0.09, "isotope": "2H", "quadrupole_coupling_size_MHz": 0.196, "highest_NQR_line_MHz": 0.152}, "H9": {"Vzz_1e21_V_per_m2": 3.28, "asymmetry": 0.08, "isotope": "2H", "quadrupole_coupling_size_MHz": 0.227, "highest_NQR_line_MHz": 0.174}, "H10": {"Vzz_1e21_V_per_m2": 2.44, "asymmetry": 0.23, "isotope": "2H", "quadrupole_coupling_size_MHz": 0.169, "highest_NQR_line_MHz": 0.136}, "H11": {"Vzz_1e21_V_per_m2": 3.87, "asymmetry": 0.1, "isotope": "2H", "quadrupole_coupling_size_MHz": 0.268, "highest_NQR_line_MHz": 0.207}, "H12": {"Vzz_1e21_V_per_m2": 3.37, "asymmetry": 0.07, "isotope": "2H", "quadrupole_coupling_size_MHz": 0.233, "highest_NQR_line_MHz": 0.179}, "H13": {"Vzz_1e21_V_per_m2": 3.1, "asymmetry": 0.1, "isotope": "2H", "quadrupole_coupling_size_MHz": 0.214, "highest_NQR_line_MHz": 0.166}, "Co1": {"Vzz_1e21_V_per_m2": 9.55, "asymmetry": 0.69, "Vzz_axis": "at 68° to its shortest bond (to O)", "isotope": "59Co", "quadrupole_coupling_size_MHz": 97.0, "highest_NQR_line_MHz": 19.8}, "Co2": {"Vzz_1e21_V_per_m2": -9.76, "asymmetry": 0.96, "Vzz_axis": "at 75° to its shortest bond (to O)", "isotope": "59Co", "quadrupole_coupling_size_MHz": 99.1, "highest_NQR_line_MHz": 19.1}, "C1": {"Vzz_1e21_V_per_m2": 3.51, "asymmetry": 0.5}, "C2": {"Vzz_1e21_V_per_m2": 3.5, "asymmetry": 0.37}, "C3": {"Vzz_1e21_V_per_m2": -2.07, "asymmetry": 0.19}, "C4": {"Vzz_1e21_V_per_m2": -2.24, "asymmetry": 0.7}, "C5": {"Vzz_1e21_V_per_m2": -2.26, "asymmetry": 0.13}, "P1": {"Vzz_1e21_V_per_m2": 0.89, "asymmetry": 0.1}, "P2": {"Vzz_1e21_V_per_m2": 4.46, "asymmetry": 0.31}, "O1": {"Vzz_1e21_V_per_m2": 8.27, "asymmetry": 0.27, "isotope": "17O", "quadrupole_coupling_size_MHz": 5.12, "highest_NQR_line_MHz": 1.51}, "O2": {"Vzz_1e21_V_per_m2": 8.28, "asymmetry": 0.18, "isotope": "17O", "quadrupole_coupling_size_MHz": 5.13, "highest_NQR_line_MHz": 1.53}, "O3": {"Vzz_1e21_V_per_m2": -14.3, "asymmetry": 0.87, "isotope": "17O", "quadrupole_coupling_size_MHz": 8.82, "highest_NQR_line_MHz": 2.38}, "O4": {"Vzz_1e21_V_per_m2": 8.46, "asymmetry": 0.22, "isotope": "17O", "quadrupole_coupling_size_MHz": 5.24, "highest_NQR_line_MHz": 1.56}, "O5": {"Vzz_1e21_V_per_m2": -11.4, "asymmetry": 0.83, "isotope": "17O", "quadrupole_coupling_size_MHz": 7.05, "highest_NQR_line_MHz": 1.92}, "O6": {"Vzz_1e21_V_per_m2": -10.9, "asymmetry": 1.0, "isotope": "17O", "quadrupole_coupling_size_MHz": 6.76, "highest_NQR_line_MHz": 1.79}, "O7": {"Vzz_1e21_V_per_m2": 8.51, "asymmetry": 0.69, "isotope": "17O", "quadrupole_coupling_size_MHz": 5.27, "highest_NQR_line_MHz": 1.47}, "O8": {"Vzz_1e21_V_per_m2": 16.0, "asymmetry": 0.91, "isotope": "17O", "quadrupole_coupling_size_MHz": 9.89, "highest_NQR_line_MHz": 2.66}, "O9": {"Vzz_1e21_V_per_m2": 8.77, "asymmetry": 0.42, "isotope": "17O", "quadrupole_coupling_size_MHz": 5.43, "highest_NQR_line_MHz": 1.58}, "O10": {"Vzz_1e21_V_per_m2": 13.0, "asymmetry": 0.8, "isotope": "17O", "quadrupole_coupling_size_MHz": 8.03, "highest_NQR_line_MHz": 2.2}}}, "structure": {"cell": {"a": 5.069, "b": 9.476, "c": 12.36, "alpha": 87.48, "beta": 87.8, "gamma": 77.99}, "sites": [["N", "2i", 0.1774, 0.5159, 0.7348], ["N", "2i", 0.3504, 0.3048, 0.666], ["H", "2i", 0.0307, 0.571, 0.3851], ["H", "2i", 0.0411, 0.3297, 0.1641], ["H", "2i", 0.1619, 0.5196, 0.0462], ["H", "2i", 0.1223, 0.2384, 0.914], ["H", "2i", 0.1861, 0.3421, 0.2912], ["H", "2i", 0.2334, 0.6725, 0.0141], ["H", "2i", 0.1964, 0.1156, 0.8295], ["H", "2i", 0.2862, 0.7395, 0.2441], ["H", "2i", 0.5079, 0.8523, 0.015], ["H", "2i", 0.4636, 0.8549, 0.7291], ["H", "2i", 0.534, 0.638, 0.4892], ["H", "2i", 0.3912, 0.821, 0.9012], ["H", "2i", 0.4926, 0.5285, 0.8411], ["Co", "1a", 0, 0, 0], ["Co", "2i", 0.3438, 0.1023, 0.595], ["C", "2i", -0.0016, 0.3431, 0.2508], ["C", "2i", 0.124, 0.7843, 0.7064], ["C", "2i", 0.1429, 0.4167, 0.665], ["C", "2i", 0.42, 0.465, 0.7835], ["C", "2i", 0.5257, 0.3346, 0.7403], ["P", "2i", 0.105, 0.0445, 0.2535], ["P", "2i", 0.1871, 0.7811, 0.5591], ["O", "2i", 0.0534, 0.0727, 0.7153], ["O", "2i", 0.072, 0.2264, 0.4928], ["O", "2i", 0.0881, 0.6186, 0.0258], ["O", "2i", 0.15, 0.0635, 0.1318], ["O", "2i", 0.2164, 0.1376, 0.9062], ["O", "2i", 0.3535, 0.8279, 0.9796], ["O", "2i", 0.3267, 0.9026, 0.5222], ["O", "2i", 0.3706, 0.7781, 0.7611], ["O", "2i", 0.3705, 0.0277, 0.3107], ["O", "2i", 0.3985, 0.6323, 0.5464]], "relaxed_in": "r²SCAN+U+rVV10 (U = 2.3 eV on Co)", "starting_structure": "a measured one from the Crystallography Open Database"}, "ground_state": {"method": "r²SCAN+U+rVV10", "program": "dft", "energy_above_hull_meV_per_atom": 175, "magnetic_order": "ferrimagnetic", "kind_of_order_is_decided_in_this_method": false}, "notes_on_the_results": {"notes": ["By Löwdin's projections, Co1's d orbitals hold 7.22 electrons, and dxy + dx²−y² − (dxz + dyz)/2 − dz² is +0.29, with z along the axis of Vzz; Co2's d orbitals hold 7.20 electrons, and dxy + dx²−y² − (dxz + dyz)/2 − dz² is −0.38, with z along the axis of Vzz. These counts move charge from anions to cations, so they compare only between sites with like neighbours, and to about 0.03 electron. A positive imbalance makes Vzz more positive, but uneven p orbitals, which aren't counted, often outweigh it.", "Where the asymmetry is near 1, Vzz's sign and axis say little.", "The remaining notes are on the crystal's structure and ground state.", "The crystal's relaxation moved far from the starting structure.", "The magnetic order is undecided, since the lowest states are too close to rank with confidence.", "The electrons with a U may settle in several states, and this is the lowest that a search found in this cell."]}, "run_times": {"this_property": ["r²SCAN+U+rVV10 single point with electric field gradients (67 atoms, 80 k-points, spin-polarised): 3.3 min on 16 vCPUs (AMD EPYC).", "r²SCAN+U+rVV10 single point (67 atoms, 80 k-points, spin-polarised): 4.0 min on 16 vCPUs (AMD EPYC).", "Together these used 2.0 vCPU-hours."]}}